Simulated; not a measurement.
{"formula": "LaPd4Au", "space_group": "Cmmm", "property": "Mössbauer parameters", "of": {"nucleus": "197Au"}, "method": {"name": "r²SCAN", "program": "dft", "known_error": "Those of linear gold(I) were 11 to 38% too small, and those of square-planar gold(III) up to 1.9 mm/s off, most of all where the measured one is near zero."}, "notes": ["Spin–orbit coupling is left out, which can move the gradients at and beside Au. In our tests it moved some heavy elements' by next to nothing, and Bi's in Bi₂Se₃ by over half.", "Where the asymmetry is near 1, the signs and Vzz's axis say little.", "The line was fitted to shifts from −1.47 to +2.45 mm/s, so one outside that range may be further off."], "structure": {"cell": {"a": 5.357, "b": 9.382, "c": 4.519}, "sites": [["La", "2a", 0, 0, 0], ["Pd", "4f", 0.25, 0.25, 0.5], ["Pd", "4i", 0, 0.3272, 0], ["Au", "2c", 0.5, 0, 0.5]], "relaxed_in": "r²SCAN", "starting_structure": "a guess, made by putting other elements into another crystal's structure, and relaxing or resizing it with learned potentials"}, "values": {"sites": {"Au": {"isomer_shift_mm_per_s": null, "quadrupole_splitting_mm_per_s": -3.2, "Vzz_1e21_V_per_m2": -27.3, "asymmetry": 0.81, "Vzz_axis": "along b"}}}, "ground_state": {"method": "r²SCAN", "program": "dft", "energy_above_hull_meV_per_atom": 0, "magnetic_order": "none"}, "notes_on_the_results": {"notes": ["The parameters are for atoms at rest. Velocities are for the γ ray of 77.3 keV. The splitting has the sign of eQVzz, for the ground level's tabulated quadrupole moment Q of +547 mb (Stone, IAEA, INDC(NDS)-0833, 2021).", "At Au the isomer shift comes out as +3.24 mm/s.", "By Löwdin's projections in the DFT code, Au's d orbitals hold 9.67 electrons, and dxy + dx²−y² − (dxz + dyz)/2 − dz² is +0.02, with z along the axis of Vzz. These counts move charge from anions to cations, so they compare only between sites with like neighbours, and to about 0.03 electron. A positive imbalance makes Vzz more positive, but uneven p orbitals, which aren't counted, often outweigh it.", "The isomer shift is against a source in Pt, from the density at the nucleus by a straight line that is fitted to the measured shifts of 12 sites. It misses those by nearly a fifth of their range, so the shift isn't given as a value.", "The remaining notes are on the crystal's structure and ground state.", "An estimate puts this formula's other structure higher. It rests on a stored DFT result in the DFT code's r²SCAN+rVV10, shifted by a fit to the scale of the DFT code's r²SCAN. Only the shift depends on a structure that a learned potential relaxed."]}, "run_times": {"this_property": ["r²SCAN single point with electric field gradients (6 atoms, 3,510 k-points): 95 s on 4 vCPUs (Intel Xeon).", "r²SCAN single point with electric field gradients on a coarser k-mesh as a check (6 atoms, 1,728 k-points): 63 s on 4 vCPUs (Intel Xeon).", "r²SCAN single point (6 atoms, 768 k-points): 29 s on 4 vCPUs (AMD EPYC).", "Together these used 12 vCPU-minutes."]}}